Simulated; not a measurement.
{"formula": "MgCo8", "space_group": "I4/mmm", "property": "magnetic ground state among collinear orders", "method": {"name": "r²SCAN", "program": "dft", "known_error": "On metals of V to Ni other than oxides and halides in our tests, it told rightly whether a magnet has a net moment or is an antiferromagnet in 82 of 96, made strong magnets' net moments 14% too large on average, and gave moments to 13 of 22 that have no magnetic order. Its competing phases and elements may have used any of our builds. Put on one zero, their energies agreed within 0.13 meV per atom in nine of ten, but about one magnetic run in fifty ended in another state."}, "notes": ["The moments are spins alone, and a site's is that within a sphere whose radius is about 0.4 of its atom's shortest bond.", "A label such as Co1 counts that element's sites, in the structure's order.", "Moments that are too large can reverse the polarisation's sign, as they do in iron.", "r²SCAN puts the magnetic metals Cr, Fe and Co too low in energy beside many of their compounds, so one that has been made can seem unstable, most of all where that element is among its competing phases.", "In our tests r²SCAN made most magnetic metals' net moments too large, a few by over half. A weak moment can be several times too large, and even a large one may not be real."], "caution": "Some of these results are doubtful; see the notes after them.", "values": {"magnetic_order": "ferromagnetic", "kind_of_order_is_decided_in_this_method": true, "net_moment_μB_per_formula_unit": 13.98, "magnetisation_T": 1.59, "site_moments_μB": {"Mg": -0.09, "Co1": 1.91, "Co2": 1.86}, "spin_polarisation_at_fermi_level_percent": -62, "list_of_orders": [{"order": "parallel spins", "energy_meV_per_magnetic_atom": 0}, {"order": "spins opposed in half of the Co1–Co1 pairs at 2.38 Å, none of the Co1–Co2 pairs at 2.45 Å and none of the Co1–Co1 pairs at 2.68 Å", "energy_meV_per_magnetic_atom": 208}, {"order": "spins opposed in none of the Co1–Co1 pairs at 2.38 Å, half of the Co1–Co2 pairs at 2.45 Å and none of the Co1–Co1 pairs at 2.68 Å", "energy_meV_per_magnetic_atom": 213}, {"order": "spins opposed in all of the Co1–Co1 pairs at 2.38 Å, half of the Co1–Co2 pairs at 2.45 Å and all of the Co1–Co1 pairs at 2.68 Å", "energy_meV_per_magnetic_atom": 275}]}, "structure": {"cell": {"a": 7.569, "c": 3.585}, "sites": [["Mg", "2a", 0, 0, 0], ["Co", "8h", 0.3232, 0.3232, 0], ["Co", "8i", 0.3418, 0, 0]], "relaxed_in": "r²SCAN", "starting_structure": "a calculated one from the Alexandria database"}, "ground_state": {"method": "r²SCAN", "program": "dft", "energy_above_hull_meV_per_atom": 74}, "notes_on_the_results": {"notes": ["By their coarse meshes of k-points, the list's energies can be several meV off.", "The polarisation is averaged over about 0.1 eV, and is negative since it favours the minority spin.", "This is the lowest state found from 11 collinear starts. The list's distances and energies, per Co, are from rougher runs with fewer k-points, on the structure relaxed from parallel spins. An order that turns over less often, as with two layers up and two down, or unevenly, as with one spin in four, lies closer to parallel spins, at +186 meV per Co with the full k-points, but isn't counted as the best other state. The list leaves out further states, from +252 up."]}}